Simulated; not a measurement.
{"material": "amorphous SiO₂/largely crystalline HfO₂ with an oxide layer of 75% Sn and 25% Tc", "family": "dipole layers between amorphous silica and largely crystalline hafnia", "design": {"dopant": "Tc", "codopant": "Sn", "share": 75}, "added_cations_1e14_per_cm2": {"Sn": 5.44, "Tc": 1.81}, "method": "Learned potentials made this structure. NEP89 quenched the two films, and PET-MAD relaxed them, and then, with every mass set to 25 u, melted the middle of the stack at 5000 K, held it at 3200 K for 4.5 ps, cooled it to 1400 K in 9 ps and then to 100 K, and relaxed it. r²SCAN at 500 eV (PAW, Γ point, dipole correction) then relaxed it for up to 12 steps, towards 0.12 eV/Å. Atoms tagged 0 stayed where the potentials put them, and those tagged 2 moved as one body. The undoped stacks' and crystalline oxides' values were calculated beforehand in the DFT code, with the same PAW files. A threshold shift is the vacuum step of a blank, which is the same stack with a layer of HfO₂, less this stack's. In trials with Tc alone, no chain of bonds joined the silica to the hafnia in 8 of 11 cells. The shift of such a cell is that of two separate faces with the oxide between them, and not of a bonded gate stack.", "check_against_measurements": "This method missed its check: for six elements, differences between mean shifts were 0.32 V off, where 0.25 was allowed and predicting no change gives 0.44. That supports a large change's direction, and not its size. The other quantities are unchecked. No measured shift was compared for Sn. No measured shift was compared for Tc.", "limits": "There is no silicon channel, gate metal or fixed charge, and the layer was put at the interface by hand. The potentials have no explicit long-range electrostatics. PET-MAD's energies favour large dipoles more than r²SCAN's do, so it probably exaggerates differences between layers. The slab's free faces can set its gap. The melt's height is fixed by an assumed volume for each oxide, which the added thickness mostly repeats.", "note": "This is one small glass. Its step scatters from glass to glass by 0.6 to 1.2 V, depending on the layer, so only the mean of many is a prediction. A state's shares are as the DFT code divides it among the atoms, and another division would give other shares.", "zero_of_the_shifts": "The blank only adds HfO₂ to HfO₂, which should shift nothing, yet its vacuum step lies 0.26 ± 0.05 V from that of the stack with no layer, for an unknown cause. So the zero of these shifts is unsure by about that much, and those from the blank were mostly more negative than the measured ones.", "threshold_shift_of_all_cells_V": {"mean": 0.016, "standard_error": 0.079, "cells": 110, "mean_from_the_stack_with_no_layer": 0.303}, "left_out_of_the_mean_because": "the gap was under 0.2 eV", "r2SCAN": {"vacuum_step_hafnia_less_silica_eV": -2.905, "slab_gap_eV": 0.015, "highest_filled_state_shares": {"O": 0.96, "Si": 0.03, "Hf": 0.0, "Sn": 0.01, "Tc": 0.0}, "lowest_empty_state_shares": {"O": 0.53, "Si": 0.0, "Hf": 0.05, "Sn": 0.29, "Tc": 0.14}, "threshold_shift_V": 1.385, "largest_force_left_eV_per_angstrom": 0.07, "dopants": {"Sn": {"effective_coordination_number": 4.54, "oxygen_bond_angstrom": 2.021, "share_of_its_oxygens_on_Si": 0.23, "share_of_its_oxygens_on_Hf": 0.69}, "Tc": {"effective_coordination_number": 4.21, "oxygen_bond_angstrom": 1.766, "share_of_its_oxygens_on_Si": 0.0, "share_of_its_oxygens_on_Hf": 0.44}}, "Si_O_Si_bridges": 45, "oxygens_on_one_Si": 7, "O_O_bonds": 0}, "structure_from_the_learned_potentials": {"cell_angstrom": [10.5, 10.5, 30.0], "elements": "O Si O Si O O O Si O O Si Si O O Si Si O Si O Si O O O O O O Si O O Si Si O Si O O O O O O O O O Si O Si Si Si Si O O O O O O O O Si Si O O O O Si Si O O Si O O O O Si O O Hf O Hf O O O O O O O Hf Hf O Hf O O O O O O O O O O O Hf O Hf O O O Hf Hf O Hf O Hf O O O O Hf O O O O O Hf Hf Hf O Hf O Hf O O O O O Hf Hf O Hf Hf Hf O Hf O Hf O Sn O O O O O O O O O O O O Sn O O O Sn O Sn Sn O O O Sn Tc Tc", "tags": "100110101110011100010110001110011100100000011001011110001000101100111110121121111111111222122111222222212111222122212121222111112221211222211122111111111111111111111111111", "positions_angstrom": [[6.775, 10.313, 12.602], [8.084, 5.656, 6.465], [2.458, 1.23, 7.662], [3.22, 0.832, 12.915], [4.051, 6.186, 9.827], [4.621, 7.228, 5.37], [2.479, 2.852, 9.708], [8.967, 0.831, 7.05], [3.659, 6.558, 12.44], [8.184, 6.554, 10.533], [2.995, 3.342, 11.135], [7.81, 8.662, 6.667], [7.625, 8.585, 8.3], [5.914, 8.698, 10.694], [2.953, 6.171, 11.042], [6.772, 9.434, 9.497], [8.011, 5.58, 8.094], [2.859, 3.557, 5.632], [8.404, 7.239, 6.138], [8.581, 3.726, 11.013], [5.014, 1.647, 7.108], [0.338, 1.502, 18.548], [9.672, 9.201, 10.62], [6.356, 9.006, 6.035], [0.539, 3.223, 7.83], [4.599, 8.04, 7.834], [5.943, 3.036, 10.792], [9.575, 4.411, 9.94], [6.324, 6.092, 12.596], [5.016, 5.669, 5.784], [3.93, 6.607, 8.26], [7.573, 0.152, 10.238], [1.22, 7.408, 9.078], [2.246, 4.75, 11.381], [9.648, 1.973, 6.101], [4.716, 5.544, 7.362], [0.885, 0.509, 10.618], [10.43, 6.488, 8.818], [6.643, 5.344, 5.7], [5.637, 10.237, 8.624], [2.336, 6.854, 8.018], [2.965, 3.714, 7.244], [6.07, 1.26, 8.255], [6.49, 2.081, 11.961], [5.049, 6.825, 13.273], [10.417, 3.417, 6.311], [4.815, 8.59, 6.304], [7.904, 6.139, 12.105], [9.85, 0.458, 8.344], [3.07, 3.811, 14.996], [6.548, 3.383, 19.215], [2.743, 2.198, 12.211], [1.782, 7.193, 10.606], [3.967, 4.629, 5.038], [7.546, 1.38, 7.608], [0.984, 8.976, 8.91], [5.527, 9.48, 12.113], [3.644, 0.997, 6.52], [3.87, 9.921, 6.089], [9.304, 4.615, 6.081], [7.081, 4.106, 10.437], [1.226, 3.705, 5.329], [9.034, 5.824, 9.342], [7.731, 0.936, 11.768], [8.76, 9.914, 6.262], [3.258, 1.998, 5.273], [0.032, 10.109, 9.552], [5.262, 8.404, 13.286], [5.669, 2.24, 9.432], [8.799, 2.158, 11.076], [4.559, 3.733, 11.199], [2.073, 2.758, 8.196], [0.023, 5.405, 17.44], [3.344, 9.166, 23.141], [10.429, 1.666, 20.584], [1.779, 0.162, 13.381], [1.592, 8.052, 23.426], [1.304, 0.142, 20.582], [7.494, 5.557, 18.278], [5.439, 6.554, 17.619], [2.85, 7.517, 18.842], [9.246, 0.033, 20.1], [0.023, 7.021, 19.615], [3.933, 9.762, 18.33], [6.811, 8.961, 20.755], [3.273, 3.479, 20.6], [3.164, 2.128, 19.24], [10.343, 0.139, 24.529], [8.591, 4.237, 24.955], [5.09, 4.236, 24.962], [5.905, 8.93, 16.594], [8.594, 1.431, 24.904], [1.594, 9.491, 24.953], [1.812, 3.413, 17.307], [8.601, 2.559, 21.278], [2.176, 5.281, 20.653], [10.342, 9.167, 23.14], [8.591, 9.489, 24.955], [5.092, 6.679, 24.905], [3.344, 5.386, 24.531], [10.339, 1.389, 22.944], [3.344, 0.136, 24.532], [1.589, 6.681, 24.898], [8.628, 8.263, 21.301], [1.588, 1.432, 24.901], [2.28, 0.422, 18.662], [0.014, 8.945, 20.45], [0.245, 8.804, 13.703], [6.842, 0.137, 24.531], [3.345, 3.917, 23.14], [8.59, 2.801, 23.429], [1.704, 8.016, 21.336], [6.838, 3.918, 23.142], [3.344, 1.39, 22.949], [5.093, 9.488, 24.958], [3.548, 2.146, 15.926], [6.837, 6.64, 22.949], [4.53, 6.393, 14.772], [6.84, 9.168, 23.139], [6.22, 0.326, 20.102], [10.342, 6.639, 22.945], [8.591, 8.052, 23.429], [6.841, 5.386, 24.533], [0.961, 7.28, 17.789], [5.053, 2.864, 21.351], [1.293, 9.784, 15.221], [10.239, 3.691, 19.473], [3.309, 6.997, 20.672], [1.595, 4.239, 24.955], [3.343, 6.64, 22.947], [5.096, 1.43, 24.907], [7.713, 0.728, 17.71], [8.593, 6.678, 24.899], [4.032, 8.016, 17.096], [5.902, 0.018, 17.876], [10.343, 3.915, 23.14], [5.092, 8.05, 23.43], [1.594, 2.801, 23.428], [10.343, 5.387, 24.528], [0.855, 9.293, 18.494], [9.491, 10.473, 17.741], [5.276, 4.069, 17.006], [5.091, 2.8, 23.432], [6.841, 1.392, 22.947], [6.777, 2.089, 20.75], [1.51, 2.819, 21.337], [8.588, 4.663, 12.367], [8.976, 0.621, 12.86], [9.616, 2.977, 16.621], [2.565, 6.403, 16.763], [6.652, 8.474, 18.955], [10.18, 0.142, 15.96], [8.222, 6.775, 15.644], [8.686, 7.243, 12.95], [5.055, 1.523, 17.012], [4.541, 5.12, 19.671], [2.214, 0.81, 16.632], [0.01, 10.121, 12.213], [0.829, 5.857, 14.192], [0.452, 7.996, 16.031], [5.072, 8.008, 21.254], [0.057, 5.417, 20.911], [4.133, 10.364, 11.988], [7.387, 7.542, 17.235], [2.638, 5.688, 14.897], [3.948, 1.153, 14.322], [9.027, 8.518, 17.85], [2.977, 8.849, 15.722], [9.836, 7.154, 14.511], [0.177, 3.672, 17.702], [5.863, 4.851, 18.369]]}, "structure_after_r2SCAN": {"cell_angstrom": [10.5, 10.5, 30.0], "elements": "O Si O Si O O O Si O O Si Si O O Si Si O Si O Si O O O O O O Si O O Si Si O Si O O O O O O O O O Si O Si Si Si Si O O O O O O O O Si Si O O O O Si Si O O Si O O O O Si O O Hf O Hf O O O O O O O Hf Hf O Hf O O O O O O O O O O O Hf O Hf O O O Hf Hf O Hf O Hf O O O O Hf O O O O O Hf Hf Hf O Hf O Hf O O O O O Hf Hf O Hf Hf Hf O Hf O Hf O Sn O O O O O O O O O O O O Sn O O O Sn O Sn Sn O O O Sn Tc Tc", "tags": "100110101110011100010110001110011100100000011001011110001000101100111110121121111111111222122111222222212111222122212121222111112221211222211122111111111111111111111111111", "positions_angstrom": [[6.733, 10.262, 12.613], [8.084, 5.656, 6.465], [2.458, 1.23, 7.662], [3.238, 0.804, 12.79], [4.064, 6.183, 9.845], [4.621, 7.228, 5.37], [2.486, 2.793, 9.714], [8.967, 0.831, 7.05], [3.7, 6.325, 12.521], [8.245, 6.561, 10.529], [2.976, 3.311, 11.127], [7.81, 8.662, 6.667], [7.625, 8.585, 8.3], [5.939, 8.675, 10.652], [2.961, 6.128, 11.041], [6.786, 9.431, 9.464], [8.011, 5.58, 8.094], [2.859, 3.557, 5.632], [8.404, 7.239, 6.138], [8.594, 3.734, 11.093], [5.014, 1.647, 7.108], [0.782, 1.309, 18.435], [9.656, 9.156, 10.584], [6.356, 9.006, 6.035], [0.539, 3.223, 7.83], [4.599, 8.04, 7.834], [5.935, 2.994, 10.83], [9.538, 4.37, 9.948], [6.43, 6.226, 12.58], [5.016, 5.669, 5.784], [3.93, 6.607, 8.26], [7.595, 0.133, 10.255], [1.227, 7.402, 9.081], [2.218, 4.721, 11.335], [9.648, 1.973, 6.101], [4.716, 5.544, 7.362], [0.844, 0.482, 10.646], [10.43, 6.488, 8.818], [6.643, 5.344, 5.7], [5.637, 10.237, 8.624], [2.336, 6.854, 8.018], [2.965, 3.714, 7.244], [6.07, 1.26, 8.255], [6.462, 1.996, 11.981], [5.116, 6.861, 13.229], [10.417, 3.417, 6.311], [4.815, 8.59, 6.304], [8.008, 6.203, 12.102], [9.85, 0.458, 8.344], [3.667, 3.635, 14.83], [7.087, 2.946, 19.05], [2.686, 2.21, 12.248], [1.814, 7.193, 10.626], [3.967, 4.629, 5.038], [7.546, 1.38, 7.608], [0.984, 8.976, 8.91], [5.478, 9.502, 11.996], [3.644, 0.997, 6.52], [3.87, 9.921, 6.089], [9.304, 4.615, 6.081], [7.069, 4.097, 10.592], [1.226, 3.705, 5.329], [9.048, 5.796, 9.324], [7.733, 0.88, 11.788], [8.76, 9.914, 6.262], [3.258, 1.998, 5.273], [0.026, 10.105, 9.53], [5.024, 8.444, 13.13], [5.721, 2.247, 9.445], [8.796, 2.163, 11.258], [4.542, 3.677, 11.24], [2.073, 2.758, 8.196], [0.48, 5.07, 17.454], [3.997, 8.79, 22.965], [11.046, 1.377, 20.477], [1.86, 0.053, 13.288], [2.245, 7.676, 23.25], [1.892, -0.166, 20.428], [8.036, 5.153, 18.128], [5.951, 6.132, 17.493], [3.386, 7.112, 18.639], [9.83, -0.296, 20.01], [0.59, 6.667, 19.547], [4.484, 9.397, 18.264], [7.428, 8.579, 20.592], [3.931, 3.091, 20.43], [3.723, 1.828, 19.006], [10.995, -0.238, 24.353], [9.244, 3.86, 24.779], [5.743, 3.86, 24.787], [6.391, 8.5, 16.43], [9.247, 1.054, 24.728], [2.247, 9.114, 24.777], [2.159, 3.071, 16.955], [9.193, 2.215, 21.107], [2.814, 4.928, 20.558], [10.994, 8.79, 22.964], [9.244, 9.112, 24.779], [5.744, 6.303, 24.73], [3.996, 5.01, 24.355], [10.992, 1.013, 22.769], [3.997, -0.241, 24.356], [2.242, 6.304, 24.722], [9.262, 7.904, 21.154], [2.241, 1.056, 24.726], [2.873, 0.051, 18.485], [0.635, 8.635, 20.365], [0.544, 8.572, 13.553], [7.495, -0.24, 24.356], [3.997, 3.54, 22.964], [9.243, 2.424, 23.253], [2.347, 7.658, 21.164], [7.491, 3.541, 22.966], [3.997, 1.013, 22.773], [5.745, 9.111, 24.783], [3.977, 1.929, 15.822], [7.49, 6.264, 22.774], [4.741, 6.443, 14.776], [7.492, 8.792, 22.963], [6.734, -0.1, 20.0], [10.994, 6.262, 22.769], [9.244, 7.675, 23.253], [7.493, 5.009, 24.357], [1.376, 7.0, 17.579], [5.694, 2.445, 21.171], [1.646, 9.537, 15.097], [10.898, 3.493, 19.547], [3.957, 6.668, 20.45], [2.248, 3.862, 24.779], [3.996, 6.263, 22.772], [5.748, 1.054, 24.732], [8.173, 0.341, 17.724], [9.246, 6.301, 24.723], [4.483, 7.532, 16.826], [6.342, -0.38, 17.654], [10.996, 3.538, 22.964], [5.745, 7.673, 23.254], [2.246, 2.424, 23.252], [10.996, 5.01, 24.352], [1.369, 8.974, 18.39], [9.953, 10.126, 17.719], [5.765, 3.637, 16.884], [5.744, 2.423, 23.256], [7.493, 1.015, 22.772], [7.405, 1.637, 20.562], [2.171, 2.458, 21.19], [8.675, 4.724, 12.411], [8.979, 0.412, 12.848], [9.884, 2.739, 16.679], [2.887, 6.03, 16.564], [7.221, 8.06, 18.809], [10.603, -0.13, 15.929], [8.704, 6.312, 15.577], [8.819, 7.28, 12.971], [5.521, 1.076, 16.703], [5.133, 4.737, 19.56], [2.663, 0.561, 16.552], [0.059, 9.971, 12.2], [1.086, 5.517, 14.04], [0.838, 7.696, 15.816], [5.696, 7.627, 21.089], [0.82, 5.129, 20.775], [4.151, 10.45, 11.753], [7.894, 7.15, 17.124], [2.926, 5.393, 14.664], [4.059, 0.944, 14.176], [9.59, 8.118, 17.72], [3.248, 8.624, 15.85], [10.166, 6.884, 14.33], [0.611, 3.316, 17.637], [6.423, 4.432, 18.214]]}, "run_times": ["melt and quench of 2 cells with the learned potential PET-MAD, 64 runs (171 atoms): 4,347 to 7,940 s each on 4 vCPUs (AMD EPYC).", "r²SCAN relaxation, 126 runs (171 atoms): 133 to 1,594 s each on 16 vCPUs (AMD EPYC, Intel Xeon).", "HSE06 single point, 4 runs (171 atoms): 742 to 1,314 s each on 16 vCPUs (AMD EPYC)."]}